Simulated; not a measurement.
{"formula": "KNa2P3O9", "space_group": "P-1", "property": "band gap", "method": {"name": "HSE06, without phonons or spin–orbit coupling, but for the values that name the coupling", "program": "dft"}, "notes": ["Coordinates of k are in the reciprocal axes of the conventional cell."], "values": {"band_gap_eV": 7.16, "gap_type": "indirect, but nearly direct", "valence_top_at": "zone-boundary point k = (0.5, 0.5, 0)", "conduction_bottom_at": "Γ", "least_direct_gap_eV": 7.18, "least_direct_gap_at": "Γ", "band_gap_with_spin_orbit_eV": 7.16}, "structure": {"cell": {"a": 6.728, "b": 6.878, "c": 9.449, "alpha": 86.91, "beta": 70.04, "gamma": 75.55}, "sites": [["K", "2i", 0.1588, 0.4648, 0.1628], ["Na", "2i", 0.2274, 0.9273, 0.8294], ["Na", "2i", 0.2851, 0.2166, 0.4869], ["P", "2i", 0.237, 0.7448, 0.4763], ["P", "2i", 0.2931, 0.9547, 0.1942], ["P", "2i", 0.3746, 0.3877, 0.7811], ["O", "2i", 0.0623, 0.6496, 0.5671], ["O", "2i", 0.1492, 0.8723, 0.3503], ["O", "2i", 0.1576, 0.0042, 0.0963], ["O", "2i", 0.248, 0.2659, 0.7386], ["O", "2i", 0.2583, 0.5785, 0.8697], ["O", "2i", 0.3326, 0.867, 0.548], ["O", "2i", 0.3943, 0.1067, 0.2294], ["O", "2i", 0.4317, 0.5682, 0.3662], ["O", "2i", 0.479, 0.7483, 0.1264]], "relaxed_in": "r²SCAN", "starting_structure": "a measured one from the Crystallography Open Database"}, "ground_state": {"method": "r²SCAN", "program": "dft", "energy_above_hull_meV_per_atom": 1, "band_gap_eV": 6.03, "magnetic_order": "none"}, "notes_on_the_results": {"notes": ["Spin–orbit coupling doesn't change the gap in r²SCAN on this structure, and so is taken not to change HSE06's."], "on_the_method": {"known_error": "In our tests on 19 crystals other than halides to which it gave over 6 eV, HSE06 missed the measured gap, mostly an edge of absorption, by 0.65 eV on average, and was usually too narrow."}}, "run_times": {"this_property": ["HSE06 single point with band energies (30 atoms, 18 k-points, bands at 8 k-points): 39 s on 16 vCPUs (AMD EPYC).", "r²SCAN+SOC single point with band energies (30 atoms, 24 k-points, with a search for the band edges over many further k-points): 33 s on 16 vCPUs (AMD EPYC).", "Together these used 19 vCPU-minutes.", "Of these, the runs added for a study of the band edges with spin–orbit coupling (methods run: r²SCAN+SOC) used 8.8 vCPU-minutes.", "A calculation may also rest on runs that weren't added for it."]}}